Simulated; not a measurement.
{"formula": "LaPd2Zn4", "space_group": "P4_2/mnm", "property": "relaxed structure and formation energy", "method": {"name": "r²SCAN", "program": "dft", "known_error": "On alloys and other crystals with few anions or none in our tests, it missed measured formation enthalpies by 0.05 eV per atom and volumes by 1.5% on average. Its competing phases and elements may have used any of our builds. Put on one zero, their energies agreed within 0.13 meV per atom in nine of ten, but about one magnetic run in fifty ended in another state."}, "notes": ["A learned potential took the relaxation's first steps, and DFT finished it. No distortion of lower symmetry was looked for, except any that an order of spins or orbitals brings, so the crystal may be unstable against one.", "The hull is built from a list of measured and predicted phases of these elements, in the same method. Most of those were relaxed by a learned potential and then loosely by DFT, which in a few left the potential's cell as it was.", "In our tests the cohesive energies of 22 transition metals missed by 0.4 eV per atom on average, and a compound carries its elements' errors in proportion.", "The states at the Fermi level are averaged over about 0.1 eV.", "The formation energy is relative to double hcp La, fcc Pd (ferromagnetic in r²SCAN, unlike the real metal; the moments lower that metal by about 10 meV per Pd atom) and hcp Zn.", "Our list of phases has no other structure of this formula, so none was compared."], "structure": {"cell": {"a": 7.576, "c": 4.254}, "sites": [["La", "2a", 0, 0, 0], ["Pd", "4f", 0.2749, 0.2749, 0], ["Zn", "8i", 0.1462, 0.592, 0]], "relaxed_in": "r²SCAN", "before_relaxation": {"source": "a calculated one from the Alexandria database", "space_group": "P4_2/mnm", "cell": {"a": 7.654, "c": 4.296}, "sites": [["La", "2a", 0, 0, 0], ["Pd", "4f", 0.2753, 0.2753, 0], ["Zn", "8i", 0.1479, 0.5927, 0]]}}, "values": {"formation_energy_eV_per_atom": -0.586, "energy_above_hull_meV_per_atom": 0, "cohesive_energy_eV_per_atom": 3.16, "band_gap_eV": 0.0, "states_at_fermi_level_per_eV_per_atom": 0.36, "unenhanced_sommerfeld_coefficient_mJ_per_K2_per_mol_of_atoms": 0.85, "density_g_per_cm3": 8.34, "volume_Å3_per_atom": 17.44, "magnetic_order": "none", "dimensions_of_bonding": 3, "is_polar": false, "nearest_neighbours_Å": {"Pd–Zn": 2.59, "La–Pd": 2.94}, "neighbours": {"La": "6 Pd (2 at 2.94 and 4 at 3.22 Å) and 12 Zn (4 at 3.28 and 8 at 3.49 Å)", "Pd": "6 Zn (2 at 2.59 and 4 at 2.61 Å) and 3 La (1 at 2.94 and 2 at 3.22 Å)", "Zn": "3 Pd (1 at 2.59 and 2 at 2.61 Å), 6 Zn (1 at 2.62, 1 at 2.81 and 4 at 2.82 Å) and 3 La (1 at 3.28 and 2 at 3.49 Å) [1 more Pd at 3.35 Å]"}, "lowest_mixture_of_other_formulas": [{"formula": "LaPd2Zn3", "space_group": "P6/mmm", "share_of_atoms": 0.714, "formation_energy_eV_per_atom": -0.64, "structure_is_by_analogy": true}, {"formula": "LaPd2Zn9", "space_group": "I4_1/amd", "share_of_atoms": 0.286, "formation_energy_eV_per_atom": -0.424, "structure_is_from": "Alexandria"}], "energy_above_that_mixture_meV_per_atom": -8}, "notes_on_the_results": {"notes": ["The relaxed crystal is itself among the listed phases, one from Alexandria.", "No lower state came from starting with parallel spins."]}, "run_times": {"relaxation_and_ground_state": ["The learned potential PET-MAD, first guess at the structure, which DFT may not use (14 atoms): 11 s on 4 vCPUs (Intel Xeon).", "r²SCAN single point, 5 runs (14 atoms): from 11 s (128 k-points, light settings) to 22 s (350 k-points) on 4 vCPUs (AMD EPYC), summing to 91 s.", "r²SCAN relaxation, 2 runs (14 atoms): 11 s (160 k-points, 5 steps) and 13 s (350 k-points, 4 steps) on 16 vCPUs (AMD EPYC).", "r²SCAN single point with band energies (14 atoms, 180 k-points, bands at 109 k-points): 15 s on 16 vCPUs (AMD EPYC).", "Together these used 17 vCPU-minutes."]}}